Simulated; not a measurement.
{"formula": "Ca9Ge3N2", "space_group": "P-3m1", "property": "band gap", "method": {"name": "HSE06, without phonons or spin–orbit coupling", "program": "dft", "known_error": "In our tests HSE06 left no gap in two magnets that are measured to have one of about 1 eV or more."}, "notes": ["The calculation keeps the crystal's symmetry, so it could miss a gap that needs orbitals or charges to order, or atoms to pair.", "The remaining notes are on the crystal's structure and ground state.", "r²SCAN can give a metal moments that are too large, or that the real one lacks, and can choose the wrong order."], "caution": "Some of these results are doubtful; see the notes after them.", "values": {"band_gap_eV": 0.0}, "structure": {"cell": {"a": 6.795, "c": 8.347}, "sites": [["Ca", "3e", 0.5, 0, 0], ["Ca", "6i", 0.1733, 0.8267, 0.3235], ["Ge", "1a", 0, 0, 0], ["Ge", "2d", "1/3", "2/3", 0.66], ["N", "2d", "1/3", "2/3", 0.168]], "relaxed_in": "r²SCAN", "starting_structure": "a calculated one from the Alexandria database"}, "ground_state": {"method": "r²SCAN", "program": "dft", "energy_above_hull_meV_per_atom": 1, "band_gap_eV": 0.0, "magnetic_order": "ferromagnetic"}, "notes_on_the_results": {"notes": ["Neither spin has a gap at the Fermi level in HSE06.", "HSE06's run for the gap ends with other moments than the ground state's: the net moment per formula unit goes from 0.95 to 0.52 μB."]}, "run_times": {"this_property": ["HSE06 single point with band energies (14 atoms, 4×4×4 k-mesh, bands at 4 k-points, spin-polarised): 6.5 min on 16 vCPUs (AMD EPYC)."]}}